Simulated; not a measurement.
{"formula": "La4NiSn8", "space_group": "Pmm2", "property": "Mössbauer parameters", "of": {"nucleus": "119Sn"}, "method": {"name": "r²SCAN", "program": "dft", "known_error": "In our tests its isomer shifts missed 27 measured ones by 0.12 mm/s on average, and its splittings were typically a quarter off, and too large for tin(II)."}, "notes": ["The parameters are for atoms at rest. Velocities are for the γ ray of 23.87 keV. The splitting has the sign of eQVzz, for the excited level's tabulated quadrupole moment Q of −132 mb (Stone, IAEA, INDC(NDS)-0833, 2021). A site's number counts its element's sites in the structure's order.", "The isomer shift is against CaSnO₃ or SnO₂, from the density at the nucleus by a straight line that is fitted to the measured shifts of 27 sites. How well it ranks similar crystals hasn't been tested.", "Spin–orbit coupling is left out, which can move the gradients at and beside Sn. In our tests it moved some heavy elements' by next to nothing, and Bi's in Bi₂Se₃ by over half.", "Where the asymmetry is near 1, the signs and Vzz's axis say little."], "structure": {"cell": {"a": 4.478, "b": 4.564, "c": 17.914}, "sites": [["La", "1a", 0, 0, 0], ["La", "1b", 0, 0.5, 0.5016], ["La", "1c", 0.5, 0, 0.2097], ["La", "1d", 0.5, 0.5, 0.7117], ["Ni", "1a", 0, 0, 0.7947], ["Sn", "1a", 0, 0, 0.3578], ["Sn", "1a", 0, 0, 0.6541], ["Sn", "1b", 0, 0.5, 0.1597], ["Sn", "1b", 0, 0.5, 0.8626], ["Sn", "1c", 0.5, 0, 0.5502], ["Sn", "1c", 0.5, 0, 0.8619], ["Sn", "1d", 0.5, 0.5, 0.0541], ["Sn", "1d", 0.5, 0.5, 0.3536]], "relaxed_in": "r²SCAN", "starting_structure": "a calculated one from the Alexandria database"}, "values": {"sites": {"Sn1": {"isomer_shift_mm_per_s": 2.24, "quadrupole_splitting_mm_per_s": 1.89, "Vzz_1e21_V_per_m2": -22.8, "asymmetry": 0.05, "Vzz_axis": "along c"}, "Sn2": {"isomer_shift_mm_per_s": 1.87, "quadrupole_splitting_mm_per_s": 0.76, "Vzz_1e21_V_per_m2": -8.83, "asymmetry": 0.45, "Vzz_axis": "along b"}, "Sn3": {"isomer_shift_mm_per_s": 2.21, "quadrupole_splitting_mm_per_s": 1.57, "Vzz_1e21_V_per_m2": -17.4, "asymmetry": 0.75, "Vzz_axis": "along b"}, "Sn4": {"isomer_shift_mm_per_s": 2.03, "quadrupole_splitting_mm_per_s": -2.07, "Vzz_1e21_V_per_m2": 22.4, "asymmetry": 0.86, "Vzz_axis": "along a"}, "Sn5": {"isomer_shift_mm_per_s": 2.23, "quadrupole_splitting_mm_per_s": 1.57, "Vzz_1e21_V_per_m2": -18.3, "asymmetry": 0.44, "Vzz_axis": "along b"}, "Sn6": {"isomer_shift_mm_per_s": 2.01, "quadrupole_splitting_mm_per_s": -2.21, "Vzz_1e21_V_per_m2": 25.3, "asymmetry": 0.57, "Vzz_axis": "along b"}, "Sn7": {"isomer_shift_mm_per_s": 2.16, "quadrupole_splitting_mm_per_s": 1.48, "Vzz_1e21_V_per_m2": -16.4, "asymmetry": 0.75, "Vzz_axis": "along b"}, "Sn8": {"isomer_shift_mm_per_s": 2.23, "quadrupole_splitting_mm_per_s": 2.05, "Vzz_1e21_V_per_m2": -24.7, "asymmetry": 0.04, "Vzz_axis": "along c"}}, "mean_isomer_shift_mm_per_s": 2.12}, "ground_state": {"method": "r²SCAN", "program": "dft", "energy_above_hull_meV_per_atom": 13, "magnetic_order": "none"}, "notes_on_the_results": {"notes": ["By Löwdin's projections, Sn1's valence shell holds 1.48 s and 2.61 p electrons, of which the p orbital along the axis of Vzz holds 1.07 electrons, and the two across it 0.77 each on average; Sn6's valence shell holds 1.43 s and 2.80 p electrons, of which the p orbital along the axis of Vzz holds 0.75 electrons, and the two across it 1.02 each on average; Sn8's valence shell holds 1.48 s and 2.63 p electrons, of which the p orbital along the axis of Vzz holds 1.09 electrons, and the two across it 0.77 each on average. These counts move charge from anions to cations, so they compare only between sites with like neighbours, and to about 0.03 electron. In our tests such counts followed large changes of a gradient, but not always those of about 10%. In a few test crystals an s electron was worth about +3.6 mm/s of shift, and a p electron −0.4."]}, "run_times": {"this_property": ["r²SCAN single point with electric field gradients, 2 runs (13 atoms): 24 s (252 k-points) and 44 s (504 k-points) on 16 vCPUs (AMD EPYC).", "r²SCAN single point (13 atoms, 252 k-points): 42 s on 16 vCPUs (AMD EPYC).", "Together these used 29 vCPU-minutes."]}}